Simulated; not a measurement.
{"material": "amorphous SiO₂/largely crystalline HfO₂ with an oxide layer of 75% Gd and 25% Dy", "family": "dipole layers between amorphous silica and largely crystalline hafnia", "design": {"dopant": "Dy", "codopant": "Gd", "share": 75}, "added_cations_1e14_per_cm2": {"Dy": 1.81, "Gd": 5.44}, "method": "Learned potentials made this structure. NEP89 quenched the two films, and PET-MAD relaxed them, and then, with every mass set to 25 u, melted the middle of the stack at 5000 K, held it at 3200 K for 4.5 ps, cooled it to 1400 K in 9 ps and then to 100 K, and relaxed it. r²SCAN in VASP at 420 eV (PAW, Γ point, dipole correction) then relaxed it for up to 12 steps, towards 0.12 eV/Å. Atoms tagged 0 stayed where the potentials put them, and those tagged 2 moved as one body. A threshold shift is the vacuum step of a blank, which is the same stack with a layer of HfO₂, less this stack's. The learned potential is poor for open 4f shells, so it melted Y in place of Dy, and only the DFT relaxation tells the two apart. There Dy is trivalent, with its 4f electrons held in the core, so their levels are left out of the gap. The learned potential is poor for open 4f shells, so it melted Y in place of Gd, and only the DFT relaxation tells the two apart. There Gd is trivalent, with its 4f electrons held in the core, so their levels are left out of the gap. Our DFT code has no PAW file of Eu, Gd or Yb with 4f in the core, so VASP calculated these cells. The undoped ones are our DFT code's.", "check_against_measurements": "This method missed its check: for six elements, differences between mean shifts were 0.32 V off, where 0.25 was allowed and predicting no change gives 0.44. That supports a large change's direction, and not its size. The other quantities are unchecked. Measured with Dy alone, in other stacks: about −0.25 V from a 1 nm cap, of which an unknown share reached the interface (Van Elshocht et al., Journal of Vacuum Science and Technology B 27, 209, 2009). Measured with Gd alone, in other stacks: about −0.35 V from a cap of unknown dose, though +0.11 V without the gate's silicon overlayer (Caraveo-Frescas et al., Applied Physics Letters, 2012).", "limits": "There is no silicon channel, gate metal or fixed charge, and the layer was put at the interface by hand. The potentials have no explicit long-range electrostatics. PET-MAD's energies favour large dipoles more than r²SCAN's do, so it probably exaggerates differences between layers. The slab's free faces can set its gap. The melt's height is fixed by an assumed volume for each oxide, which the added thickness mostly repeats.", "note": "This is one small glass. Its step scatters from glass to glass by 0.6 to 1.2 V, depending on the layer, so only the mean of many is a prediction. A state's shares are of its weight inside VASP's PAW spheres, and another division would give other shares.", "caution": "Some of these results are doubtful; see the notes after them.", "zero_of_the_shifts": "The blank only adds HfO₂ to HfO₂, which should shift nothing, yet its vacuum step lies 0.26 ± 0.05 V from that of the stack with no layer, for an unknown cause. So the zero of these shifts is unsure by about that much, and those from the blank were mostly more negative than the measured ones.", "threshold_shift_of_all_cells_V": {"mean": -0.475, "standard_error": 0.069, "cells": 128, "mean_from_the_stack_with_no_layer": -0.21}, "r2SCAN": {"vacuum_step_hafnia_less_silica_eV": -0.912, "slab_gap_eV": 4.24, "highest_filled_state_shares": {"O": 0.95, "Si": 0.0, "Hf": 0.05, "Gd": 0.0, "Dy": 0.0}, "lowest_empty_state_shares": {"O": 0.24, "Si": 0.04, "Hf": 0.26, "Gd": 0.34, "Dy": 0.13}, "threshold_shift_V": 0.116, "largest_force_left_eV_per_angstrom": 0.104, "dopants": {"Dy": {"effective_coordination_number": 5.56, "oxygen_bond_angstrom": 2.311, "share_of_its_oxygens_on_Si": 0.64, "share_of_its_oxygens_on_Hf": 0.64}, "Gd": {"effective_coordination_number": 4.48, "oxygen_bond_angstrom": 2.236, "share_of_its_oxygens_on_Si": 0.79, "share_of_its_oxygens_on_Hf": 0.33}}, "Si_O_Si_bridges": 36, "oxygens_on_one_Si": 24, "O_O_bonds": 0}, "structure_from_the_learned_potentials": {"cell_angstrom": [10.5, 10.5, 29.0], "elements": "O Si O O Si O O O Si O O O Si Si O O Si O O Si Si Si O O O O O O O Si Si O O Si O Si Si O Si O O O O O O O Si O O Si O Si O Si O Si O O O Si O O O Si O O Si Si O O O O O O Hf O O Hf O Hf O Hf O O Hf O O O O O O Hf O O Hf Hf O O Hf O Hf O O O O O O Hf Hf Hf O Hf O Hf Hf O Hf O O O O Hf O O O Hf Hf O O Hf O O O Hf O O Hf O O O Hf O O O O O O O Gd Gd O O O O Gd Gd O Gd O O Dy Gd O Dy", "tags": "11101001111001111000000001101101110011010000100011111010011010010000101122212222121121212211212111112211211111222112112211221221122212111222122111111111111111111111", "positions_angstrom": [[3.221, 4.126, 15.577], [4.839, 0.353, 15.062], [5.982, 6.157, 9.061], [5.727, 4.44, 7.194], [5.056, 8.548, 11.162], [9.86, 3.636, 5.794], [4.069, 10.345, 7.532], [6.067, 9.669, 10.525], [0.0, 10.392, 11.266], [6.851, 3.804, 9.563], [3.895, 9.136, 12.129], [3.89, 1.062, 5.19], [5.192, 7.603, 5.978], [8.007, 2.793, 10.064], [0.96, 4.763, 9.994], [3.175, 5.843, 9.086], [1.546, 6.006, 9.172], [2.062, 2.992, 5.543], [9.553, 6.292, 5.952], [6.739, 4.906, 8.351], [4.602, 10.347, 5.987], [10.162, 10.208, 6.42], [0.714, 2.523, 7.73], [4.682, 3.587, 5.106], [3.867, 2.398, 7.448], [5.776, 9.444, 15.134], [9.656, 9.192, 10.532], [0.279, 1.008, 5.622], [9.041, 2.54, 8.875], [9.799, 7.678, 9.898], [3.622, 2.554, 5.829], [0.926, 7.331, 10.0], [0.904, 7.914, 17.256], [6.816, 0.058, 9.419], [6.201, 0.14, 6.155], [4.479, 6.776, 8.822], [1.866, 6.666, 16.854], [0.395, 1.127, 10.205], [4.22, 1.172, 8.474], [3.492, 1.192, 9.877], [7.399, 4.626, 5.218], [4.439, 8.884, 5.28], [8.222, 4.952, 7.665], [5.248, 6.187, 5.183], [5.852, 1.144, 8.72], [1.017, 6.368, 7.659], [5.783, 4.693, 5.601], [9.318, 7.638, 8.288], [1.394, 9.817, 11.879], [2.267, 4.963, 14.488], [4.453, 2.486, 18.667], [7.311, 9.294, 14.408], [9.797, 0.612, 12.497], [8.778, 4.847, 6.118], [7.614, 1.194, 10.438], [7.301, 9.563, 6.657], [8.658, 9.953, 5.879], [1.46, 4.094, 13.421], [1.19, 5.892, 15.508], [10.303, 7.266, 7.043], [6.354, 4.837, 13.78], [10.142, 0.188, 7.974], [4.367, 7.405, 7.348], [7.629, 4.36, 14.702], [7.586, 9.566, 8.26], [0.325, 8.695, 6.389], [10.347, 1.604, 8.741], [0.586, 2.57, 6.114], [8.588, 3.386, 11.468], [6.732, 8.081, 6.255], [8.977, 6.581, 10.793], [4.282, 7.968, 9.872], [8.755, 9.454, 21.88], [5.255, 6.731, 22.079], [1.756, 8.206, 23.465], [7.92, 7.786, 14.062], [3.497, 1.81, 23.889], [0.002, 0.369, 22.359], [5.248, 4.202, 21.882], [0.002, 5.618, 22.366], [9.093, 6.894, 16.674], [5.257, 8.205, 23.469], [5.98, 7.427, 16.929], [7.045, 10.22, 13.144], [7.003, 0.367, 22.366], [3.364, 8.517, 18.81], [7.001, 1.807, 23.894], [8.903, 5.004, 18.405], [0.005, 9.501, 23.832], [1.753, 6.731, 22.077], [0.165, 8.313, 19.766], [8.454, 3.646, 19.818], [1.752, 1.482, 22.073], [1.504, 5.67, 18.095], [8.749, 2.954, 23.47], [1.894, 9.502, 19.668], [3.473, 0.34, 20.242], [5.824, 7.415, 11.955], [8.798, 9.406, 19.786], [1.703, 2.817, 18.212], [1.75, 2.953, 23.466], [7.008, 9.501, 23.842], [8.889, 5.188, 13.975], [7.157, 0.066, 20.269], [3.505, 7.061, 23.889], [3.418, 4.986, 20.187], [10.415, 3.01, 19.998], [5.203, 4.184, 19.65], [0.06, 1.57, 18.501], [10.446, 9.808, 16.438], [0.002, 1.806, 23.89], [3.503, 5.618, 22.364], [8.754, 6.732, 22.078], [5.376, 0.905, 19.663], [1.551, 4.281, 19.699], [8.752, 1.484, 22.076], [9.766, 6.965, 14.786], [0.439, 8.667, 14.755], [3.507, 9.504, 23.84], [0.006, 7.059, 23.893], [9.111, 10.136, 17.946], [10.12, 6.745, 18.609], [5.26, 9.452, 21.884], [5.253, 1.48, 22.08], [6.94, 5.288, 20.036], [8.756, 8.205, 23.466], [7.002, 5.617, 22.367], [0.121, 5.603, 20.26], [8.404, 9.982, 15.426], [3.502, 0.368, 22.363], [6.993, 4.25, 23.843], [1.759, 9.452, 21.879], [4.152, 0.917, 13.733], [5.249, 2.955, 23.468], [8.221, 7.602, 19.075], [10.478, 0.297, 20.191], [4.552, 8.811, 17.278], [8.744, 4.204, 21.885], [7.007, 7.057, 23.894], [1.75, 4.202, 21.883], [7.229, 6.127, 17.907], [10.495, 4.249, 23.839], [3.498, 4.252, 23.84], [6.607, 2.67, 19.956], [5.395, 5.078, 17.891], [8.641, 2.27, 18.288], [3.215, 6.163, 13.902], [3.366, 7.096, 16.484], [1.983, 8.014, 13.13], [8.019, 1.538, 12.821], [5.649, 10.307, 18.066], [0.331, 6.701, 12.981], [7.965, 2.766, 14.727], [3.638, 10.359, 16.112], [3.129, 0.631, 11.862], [7.416, 6.253, 12.335], [7.185, 4.938, 16.142], [0.029, 4.802, 11.904], [5.583, 1.565, 15.86], [1.363, 10.473, 17.955], [3.324, 2.186, 16.877], [7.773, 1.312, 16.573], [10.328, 1.261, 16.35], [4.972, 5.664, 15.649]]}, "structure_after_r2SCAN": {"cell_angstrom": [10.5, 10.5, 29.0], "elements": "O Si O O Si O O O Si O O O Si Si O O Si O O Si Si Si O O O O O O O Si Si O O Si O Si Si O Si O O O O O O O Si O O Si O Si O Si O Si O O O Si O O O Si O O Si Si O O O O O O Hf O O Hf O Hf O Hf O O Hf O O O O O O Hf O O Hf Hf O O Hf O Hf O O O O O O Hf Hf Hf O Hf O Hf Hf O Hf O O O O Hf O O O Hf Hf O O Hf O O O Hf O O Hf O O O Hf O O O O O O O Gd Gd O O O O Gd Gd O Gd O O Dy Gd O Dy", "tags": "11101001111001111000000001101101110011010000100011111010011010010000101122212222121121212211212111112211211111222112112211221221122212111222122111111111111111111111", "positions_angstrom": [[3.358, 4.021, 15.38], [4.992, 0.31, 14.805], [5.993, 6.159, 9.074], [5.727, 4.44, 7.194], [5.045, 8.565, 11.168], [9.86, 3.636, 5.794], [4.069, 10.345, 7.532], [6.025, 9.631, 10.43], [0.012, 10.363, 11.237], [6.831, 3.801, 9.556], [3.894, 9.203, 12.101], [3.89, 1.062, 5.19], [5.192, 7.603, 5.978], [7.975, 2.756, 10.028], [0.975, 4.698, 9.903], [3.193, 5.809, 9.051], [1.564, 5.973, 9.147], [2.062, 2.992, 5.543], [9.553, 6.292, 5.952], [6.739, 4.906, 8.351], [4.602, 10.347, 5.987], [10.162, 10.208, 6.42], [0.714, 2.523, 7.73], [4.682, 3.587, 5.106], [3.867, 2.398, 7.448], [5.912, 9.391, 14.909], [9.664, 9.164, 10.514], [0.279, 1.008, 5.622], [9.031, 2.532, 8.855], [9.822, 7.649, 9.887], [3.622, 2.554, 5.829], [0.953, 7.299, 9.989], [1.037, 7.848, 16.96], [6.797, 0.046, 9.388], [6.201, 0.14, 6.155], [4.479, 6.776, 8.822], [2.001, 6.607, 16.55], [0.407, 1.127, 10.191], [4.22, 1.172, 8.474], [3.475, 1.195, 9.858], [7.399, 4.626, 5.218], [4.439, 8.884, 5.28], [8.222, 4.952, 7.665], [5.248, 6.187, 5.183], [5.85, 1.16, 8.7], [1.017, 6.368, 7.659], [5.783, 4.693, 5.601], [9.318, 7.638, 8.288], [1.403, 9.767, 11.802], [2.403, 4.816, 14.264], [4.576, 2.395, 18.419], [7.424, 9.148, 14.146], [9.832, 0.632, 12.45], [8.778, 4.847, 6.118], [7.6, 1.163, 10.386], [7.301, 9.563, 6.657], [8.658, 9.953, 5.879], [1.595, 3.872, 13.256], [1.329, 5.794, 15.233], [10.303, 7.266, 7.043], [6.418, 4.634, 13.623], [10.142, 0.188, 7.974], [4.367, 7.405, 7.348], [7.732, 4.251, 14.542], [7.586, 9.566, 8.26], [0.325, 8.695, 6.389], [10.347, 1.604, 8.741], [0.586, 2.57, 6.114], [8.53, 3.34, 11.433], [6.732, 8.081, 6.255], [8.99, 6.524, 10.712], [4.243, 7.917, 9.914], [8.906, 9.339, 21.543], [5.406, 6.616, 21.742], [1.907, 8.09, 23.128], [7.99, 7.624, 13.854], [3.648, 1.694, 23.552], [0.153, 0.254, 22.022], [5.399, 4.086, 21.545], [0.153, 5.502, 22.029], [9.238, 6.847, 16.416], [5.408, 8.089, 23.132], [6.095, 7.37, 16.687], [7.159, 9.995, 12.833], [7.154, 0.252, 22.029], [3.496, 8.434, 18.482], [7.152, 1.692, 23.557], [9.029, 4.944, 18.106], [0.156, 9.385, 23.495], [1.904, 6.615, 21.74], [0.308, 8.23, 19.445], [8.631, 3.564, 19.495], [1.903, 1.366, 21.736], [1.668, 5.617, 17.808], [8.9, 2.838, 23.133], [2.035, 9.403, 19.351], [3.615, 0.231, 19.925], [5.804, 7.426, 11.973], [8.959, 9.32, 19.48], [1.859, 2.75, 17.925], [1.9, 2.838, 23.129], [7.159, 9.385, 23.505], [8.959, 5.067, 13.77], [7.304, -0.027, 19.935], [3.656, 6.946, 23.552], [3.569, 4.901, 19.88], [10.58, 2.938, 19.684], [5.347, 4.089, 19.35], [0.243, 1.5, 18.192], [10.572, 9.718, 16.147], [0.153, 1.691, 23.553], [3.654, 5.503, 22.027], [8.905, 6.616, 21.741], [5.515, 0.823, 19.38], [1.705, 4.209, 19.387], [8.903, 1.369, 21.74], [9.829, 6.856, 14.517], [0.507, 8.548, 14.485], [3.658, 9.388, 23.503], [0.157, 6.943, 23.556], [9.236, 10.032, 17.638], [10.262, 6.664, 18.307], [5.411, 9.336, 21.547], [5.404, 1.365, 21.743], [7.079, 5.195, 19.742], [8.907, 8.089, 23.13], [7.153, 5.501, 22.03], [0.26, 5.504, 19.939], [8.524, 9.896, 15.116], [3.653, 0.252, 22.026], [7.144, 4.134, 23.506], [1.91, 9.337, 21.542], [4.483, 0.972, 13.448], [5.4, 2.84, 23.131], [8.373, 7.525, 18.802], [10.626, 0.206, 19.871], [4.677, 8.742, 16.958], [8.895, 4.088, 21.548], [7.158, 6.942, 23.557], [1.901, 4.087, 21.546], [7.347, 6.077, 17.673], [10.646, 4.134, 23.502], [3.649, 4.137, 23.503], [6.774, 2.582, 19.602], [5.511, 5.012, 17.62], [8.841, 2.19, 18.006], [3.355, 5.972, 13.623], [3.485, 7.078, 16.134], [2.082, 7.881, 12.923], [7.966, 1.445, 12.782], [5.758, 10.252, 17.759], [0.428, 6.522, 12.791], [8.079, 2.677, 14.666], [3.739, 10.295, 15.771], [3.046, 0.742, 11.856], [7.327, 6.062, 12.085], [7.31, 4.946, 15.924], [0.047, 4.595, 11.835], [5.689, 1.506, 15.665], [1.523, 10.393, 17.665], [3.465, 2.095, 16.615], [7.823, 1.125, 16.438], [10.513, 1.153, 16.075], [5.096, 5.564, 15.421]]}, "notes_on_the_results": {"known_limit": "Where our DFT code holds a lanthanide's 4f shell in the core, it uses pslibrary's PAW files with an added f projector. That projector was set by agreement with VASP, so a repeat in VASP isn't wholly independent. "}, "run_times": ["melt and quench of 2 cells with the learned potential PET-MAD, 64 runs (164 atoms): 1,963 to 4,196 s each on 4 vCPUs (AMD EPYC, Intel Xeon).", "r²SCAN relaxation in VASP, 128 runs (164 atoms): 984 to 3,728 s each on 16 vCPUs (AMD EPYC, Intel Xeon).", "HSE06 single point in VASP, 4 runs (164 atoms): 1,331 to 1,927 s each on 16 vCPUs (AMD EPYC, Intel Xeon)."]}